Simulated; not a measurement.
{"conductor": "Ru (hcp)", "boundary": "(10-13)[1-210] symmetric tilt boundary", "disorientation_deg": 62, "series": ["The resistance of grain boundaries in Ru (hcp): symmetric tilt about [1-210]", "The resistance of grain boundaries in Ru (hcp): twins by 180° about the boundary's normal", "The resistance of the (10-13)[1-210] symmetric tilt boundary in hcp conductors"], "method": "Landauer transmission at zero bias between two semi-infinite perfect crystals, from plane-wave PAW DFT in our DFT code, in r²SCAN, PBEsol and LAK (the meta-GGA of Lebeda, Aschebrock and Kümmel), all on one structure. The junction's potential comes from a slab of 78 atoms, with about 15 Å or more of each crystal, k-points that span 38 Å or more, a Gaussian smearing of 0.1 eV and no search for lower electronic states. The program then solved that slab again with Fermi–Dirac occupations at 300 K, on k-points that it chose for an error of 1% in the resistance (183 inequivalent ones in r²SCAN, where the table of runs counts the first run's). Each crystal's potential comes from a bulk run of its own. The plane waves fade out smoothly around 450 eV in r²SCAN, 360 eV in PBEsol and 570 eV in LAK. The conductance per area, G, is averaged over the electrons' energies at 300 K, with the atoms at rest, and is summed over 637 inequivalent k-points in r²SCAN, which the program refined. With G₁ and G₂ the perfect crystals' ballistic conductances, the specific resistance is 1/G − (1/G₁ + 1/G₂)/2, a formula that takes the arriving electrons' directions to be randomised. 1 fΩ m² is 10⁻¹⁵ Ω m².", "structure_found_by": "The clean boundary is flat, ordered and at 0 K. 1,768 trials on interatomic potentials, ranked by the learned potential PET-MAD, proposed its forms. r²SCAN relaxed the best in a periodic bicrystal, whose boundaries are about 13 Å apart, and this is the lowest that ended soundly, or the simplest that ties with it. It was then set between two perfect crystals at r²SCAN's lattice, which were held at the offset of that bicrystal's grains, and r²SCAN relaxed the 18 Å between them again, in a slab with about 7 Å or more of each.", "tests": "On 15 ordered grain boundaries in 11 conductors, 25 Å of each crystal in the slab changed the resistance by at most 0.5%. Relaxing a region about 10 Å thicker around each of those boundaries changed its resistance by at most 2%. As a second code, SIESTA with TBtrans repeated 200 of our smaller ordered boundaries in PBEsol, on the same structures and by the same formula. Of those, 95 had a guest, and 183 were drawn at random. It gave no result on 2 more. Our DFT code's whole resistance differed from SIESTA's by a median 1.3%, and by at most 20%.", "lab_check": "This method missed its lab check. As a share of what measured polycrystals show for each boundary crossed, which is itself uncertain by up to twofold, the median resistance of clean coincidence boundaries was about 90% in Al, 20% in Cu and 20% in Ni. Against less certain measurements it was about 50% in Au and 80% in Mo. Aluminium's coherent twin resisted 9 times as much as in its one measurement, in each of two programs. Earlier studies by this method missed too, as real boundaries in bulk metals resisted more than the calculated ones.", "doubts": ["Some of these results are doubtful; see the notes after them."], "results": {"r²SCAN": {"specific_resistance_fOhm_m2": 0.318, "conductance_per_fOhm_m2": 1.127, "perfect_crystal's_ballistic_conductance_per_fOhm_m2": 1.76, "percent_of_channels_reflected": 35.8, "program's_estimate_of_the_k_sum's_error_in_the_conductance_percent": 0.8}, "PBEsol": {"specific_resistance_fOhm_m2": 0.32, "conductance_per_fOhm_m2": 1.121, "perfect_crystal's_ballistic_conductance_per_fOhm_m2": 1.75, "percent_of_channels_reflected": 35.8, "program's_estimate_of_the_k_sum's_error_in_the_conductance_percent": 0.8}, "LAK": {"specific_resistance_fOhm_m2": 0.318, "conductance_per_fOhm_m2": 1.13, "perfect_crystal's_ballistic_conductance_per_fOhm_m2": 1.76, "percent_of_channels_reflected": 35.9, "program's_estimate_of_the_k_sum's_error_in_the_conductance_percent": 0.8}}, "range_across_methods_as_percent_of_their_mean": 0.5, "resistivity_that_one_such_boundary_across_a_line_every_10_nm_would_add_uOhm_cm": {"r²SCAN": 3.18, "PBEsol": 3.2, "LAK": 3.18}, "copper_calculated_likewise": {"boundary": "Σ5 (210)[001] symmetric tilt boundary", "specific_resistance_fOhm_m2": {"r²SCAN": 0.142, "PBEsol": 0.14, "LAK": 0.146}, "this_boundary's_over_that": {"r²SCAN": 2.2, "PBEsol": 2.3, "LAK": 2.2}}, "the_boundary": {"about": "In r²SCAN, for the clean boundary in the periodic bicrystal. A bond joins atoms within 3.24 Å. An atom is disturbed if its neighbours lie, as a root mean square, over a tenth of the shortest bond from their places in either grain.", "lattice_constants_A": [2.704, 2.704, 4.262], "energy_J_m2": 0.772, "excess_volume_A3_per_A2": 0.11, "repeat's_area_A2": 22.2, "the_boundary's_plane_is": "a mirror", "disturbed_atoms_per_nm2": 18.0, "net_bonds_missing_per_nm2": 4.5, "shortest_distances_A": {"bicrystal": {"Ru–Ru": 2.51}, "bulk": {"Ru–Ru": 2.64}}}, "its_electrons": {"method": "r²SCAN", "percent_reflected_at_0.15_eV_below_the_Fermi_level_at_it_and_0.15_eV_above": [35, 36, 36], "least_and_most_Bader_charge_e": {"between_the_crystals": {"Ru": [-0.03, 0.01]}, "in_the_lower_crystal": {"Ru": 0.0}}}, "structure": {"repeat_in_the_plane_A": [[2.7041, 0.0, 0.0], [-1.3521, 8.2173, 0.0]], "lower_crystal": {"fills_the_heights_below_A": 4.308, "vectors_A": [[-2.7041, 0.0, 0.0], [1.3521, -8.2173, 0.0], [-1.3521, 2.0022, 1.2147]], "atoms_A": [["Ru", -0.676, 5.329, 6.231], ["Ru", 0.676, 4.891, 8.458]]}, "atoms_between_A": [["Ru", 0.676, 7.09, 4.816], ["Ru", 0.676, 3.32, 5.021], ["Ru", 0.676, 0.885, 6.023], ["Ru", -0.676, 5.32, 6.235], ["Ru", 2.028, 2.886, 7.245], ["Ru", 0.676, 7.332, 7.431], ["Ru", 0.676, 4.879, 8.471], ["Ru", 0.676, 1.112, 8.655], ["Ru", -0.676, 6.869, 9.634], ["Ru", 2.028, 3.113, 9.903], ["Ru", 2.028, 0.67, 10.857], ["Ru", 0.676, 5.133, 11.153], ["Ru", 0.676, 2.73, 12.141], ["Ru", -0.676, 7.144, 12.222], ["Ru", -0.676, 4.662, 13.475], ["Ru", 2.028, 0.9, 13.475], ["Ru", -0.676, 7.144, 14.727], ["Ru", 0.676, 2.73, 14.808], ["Ru", 0.676, 5.133, 15.797], ["Ru", 2.028, 0.67, 16.092], ["Ru", 2.028, 3.113, 17.046], ["Ru", -0.676, 6.869, 17.316], ["Ru", 0.676, 1.112, 18.294], ["Ru", 0.676, 4.879, 18.479], ["Ru", 0.676, 7.332, 19.519], ["Ru", 2.028, 2.886, 19.704], ["Ru", -0.676, 5.32, 20.714], ["Ru", 0.676, 0.885, 20.927], ["Ru", 0.676, 3.32, 21.929], ["Ru", 0.676, 7.09, 22.133]], "upper_crystal": {"fills_the_heights_above_A": 22.641, "vectors_A": [[2.7041, 0.0, 0.0], [-1.3521, 8.2173, 0.0], [1.3521, -2.0022, 1.2147]], "atoms_A": [["Ru", 2.028, 2.889, 19.706], ["Ru", 0.676, 3.327, 21.933]]}}, "notes_on_the_results": {"doubts": ["In the transmission's longer slab r²SCAN leaves a force of 0.14 eV/Å on a relaxed atom."]}, "run_times": ["r²SCAN relaxation between two leads, in our DFT code (54 atoms): 9 s on one H200.", "r²SCAN transmission in our DFT code (78 atoms): 169 s on one H200.", "PBEsol transmission in our DFT code (78 atoms): 114 s on one H200.", "LAK transmission in our DFT code (78 atoms): 225 s on one H200."]}